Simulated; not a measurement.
{"formula": "LaCoC2", "space_group": "Cc", "property": "electric field gradients and quadrupole couplings", "method": {"name": "r²SCAN", "program": "dft", "known_error": "In our tests on 74 crystals, 83 quadrupole couplings of various elements lay typically 10% from the measured ones, and within 25% four times in five, though small ones can be far off."}, "notes": ["The gradients are for atoms at rest. Vzz is the tensor's principal value of largest size. A coupling is the size of eQVzz/h, for the isotope's tabulated quadrupole moment Q (Stone, IAEA, INDC(NDS)-0833, 2021). A site's number counts its element's sites in the structure's order."], "caution": "Some of these results are doubtful; see the notes after them.", "values": {"sites": {"La": {"Vzz_1e21_V_per_m2": 6.36, "asymmetry": 0.13, "isotope": "139La", "quadrupole_coupling_size_MHz": 31.7, "highest_NQR_line_MHz": 6.77}, "Co": {"Vzz_1e21_V_per_m2": -4.68, "asymmetry": 0.48, "Vzz_axis": "towards a neighbouring C", "isotope": "59Co", "quadrupole_coupling_size_MHz": 47.5, "highest_NQR_line_MHz": 9.93}, "C1": {"Vzz_1e21_V_per_m2": -2.93, "asymmetry": 0.61}, "C2": {"Vzz_1e21_V_per_m2": -3.25, "asymmetry": 0.99}}}, "structure": {"cell": {"a": 5.464, "b": 5.465, "c": 7.403, "beta": 102.31}, "sites": [["La", "4a", 0, 0.075, 0], ["Co", "4a", 0.0582, 0.4271, 0.6934], ["C", "4a", 0.332, 0.1774, 0.7717], ["C", "4a", 0.4835, 0.0766, 0.9238]], "relaxed_in": "r²SCAN", "starting_structure": "a calculated one from the Materials Project"}, "ground_state": {"method": "r²SCAN", "program": "dft", "energy_above_hull_meV_per_atom": 0, "magnetic_order": "none"}, "notes_on_the_results": {"notes": ["By Löwdin's projections, Co's d orbitals hold 7.85 electrons, and dxy + dx²−y² − (dxz + dyz)/2 − dz² is +0.17, with z along the axis of Vzz. These counts move charge from anions to cations, so they compare only between sites with like neighbours, and to about 0.03 electron. A positive imbalance makes Vzz more positive, but uneven p orbitals, which aren't counted, often outweigh it.", "At La, C1 and C2, a coarser mesh of k-points may change the gradient by up to a quarter, or by 0.04 × 10²¹ V/m² where it is small.", "Where the asymmetry is near 1, Vzz's sign and axis say little.", "The remaining notes are on the crystal's structure and ground state.", "The ground state's bands, in r²SCAN, touch or overlap only slightly, and that functional can close a real gap."]}, "run_times": {"this_property": ["r²SCAN single point with electric field gradients, 2 runs (8 atoms): 31 s (1,920 k-points) and 95 s (3,528 k-points) on 16 vCPUs.", "r²SCAN single point (8 atoms, 845 k-points): 11 s on 16 vCPUs (AMD EPYC).", "Together these used 37 vCPU-minutes."]}}